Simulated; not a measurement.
{"material": "amorphous SiO₂/largely crystalline HfO₂ with an oxide layer of 75% Sn and 25% Mo", "family": "dipole layers between amorphous silica and largely crystalline hafnia", "design": {"dopant": "Sn", "codopant": "Mo", "share": 25}, "added_cations_1e14_per_cm2": {"Mo": 1.81, "Sn": 5.44}, "method": "Learned potentials made this structure. NEP89 quenched the two films, and PET-MAD relaxed them, and then, with every mass set to 25 u, melted the middle of the stack at 5000 K, held it at 3200 K for 4.5 ps, cooled it to 1400 K in 9 ps and then to 100 K, and relaxed it. r²SCAN at 500 eV (PAW, Γ point, dipole correction) then relaxed it for up to 12 steps, towards 0.12 eV/Å. Atoms tagged 0 stayed where the potentials put them, and those tagged 2 moved as one body. The undoped stacks' and crystalline oxides' values were calculated beforehand in the DFT code, with the same PAW files. A threshold shift is the vacuum step of a blank, which is the same stack with a layer of HfO₂, less this stack's.", "check_against_measurements": "This method missed its check: for six elements, differences between mean shifts were 0.32 V off, where 0.25 was allowed and predicting no change gives 0.44. That supports a large change's direction, and not its size. The other quantities are unchecked. No measured shift was compared for Mo. No measured shift was compared for Sn.", "limits": "There is no silicon channel, gate metal or fixed charge, and the layer was put at the interface by hand. The potentials have no explicit long-range electrostatics. PET-MAD's energies favour large dipoles more than r²SCAN's do, so it probably exaggerates differences between layers. The slab's free faces can set its gap. The melt's height is fixed by an assumed volume for each oxide, which the added thickness mostly repeats.", "note": "This is one small glass. Its step scatters from glass to glass by 0.6 to 1.2 V, depending on the layer, so only the mean of many is a prediction. A state's shares are as the DFT code divides it among the atoms, and another division would give other shares.", "zero_of_the_shifts": "The blank only adds HfO₂ to HfO₂, which should shift nothing, yet its vacuum step lies 0.26 ± 0.05 V from that of the stack with no layer, for an unknown cause. So the zero of these shifts is unsure by about that much, and those from the blank were mostly more negative than the measured ones. This layer's mean shift is negative from the blank and positive from the stack with no layer, so the calculation doesn't show which way it moves a threshold.", "threshold_shift_of_all_cells_V": {"mean": -0.128, "standard_error": 0.074, "cells": 120, "mean_from_the_stack_with_no_layer": 0.146}, "r2SCAN": {"vacuum_step_hafnia_less_silica_eV": -1.907, "slab_gap_eV": 2.297, "highest_filled_state_shares": {"O": 0.95, "Si": 0.0, "Hf": 0.04, "Mo": 0.0, "Sn": 0.01}, "lowest_empty_state_shares": {"O": 0.37, "Si": 0.01, "Hf": 0.03, "Mo": 0.59, "Sn": 0.0}, "threshold_shift_V": 0.046, "largest_force_left_eV_per_angstrom": 0.07, "dopants": {"Mo": {"effective_coordination_number": 3.92, "oxygen_bond_angstrom": 1.777, "share_of_its_oxygens_on_Si": 0.44, "share_of_its_oxygens_on_Hf": 0.33}, "Sn": {"effective_coordination_number": 5.44, "oxygen_bond_angstrom": 2.054, "share_of_its_oxygens_on_Si": 0.22, "share_of_its_oxygens_on_Hf": 0.74}}, "Si_O_Si_bridges": 41, "oxygens_on_one_Si": 14, "O_O_bonds": 0}, "structure_from_the_learned_potentials": {"cell_angstrom": [10.5, 10.5, 30.0], "elements": "O O O O Si O Si O O O O O Si O O Si Si Si O Si Si O O O Si O Si O O Si O O O Si O O O O O Si Si O O Si O O O O O Si Si O O O O O O Si Si O Si O O O Si Si O O Si O O Si O Hf Hf O O O O O O O O O O O O Hf O O Hf Hf O O O Hf Hf O O Hf O Hf Hf O Hf Hf Hf Hf O O Hf O Hf O O O O O O O O O O Hf O O O O Hf Hf Hf Hf O O O O Hf O Hf O O Hf O O O O O Mo Sn Sn O O O O Sn Sn O O O O O Sn O O O Mo O O O Sn", "tags": "01001111001000010100011011110001001000001110110010001011111100011010110121211222221112211222122211121112112111222212111121112122211212222221211111111111111111111111111111", "positions_angstrom": [[7.958, 3.794, 7.8], [6.24, 8.862, 10.248], [5.118, 6.359, 5.5], [9.864, 5.05, 6.249], [2.941, 9.601, 9.753], [0.908, 2.819, 9.993], [3.576, 4.462, 10.903], [6.342, 3.309, 12.554], [9.252, 0.925, 7.951], [0.346, 1.408, 5.818], [5.048, 5.156, 11.105], [6.62, 9.999, 7.814], [1.799, 3.466, 8.762], [5.679, 4.941, 7.589], [5.818, 0.955, 5.641], [1.018, 6.024, 13.556], [1.825, 1.175, 6.496], [6.562, 10.222, 11.131], [1.164, 7.209, 6.707], [4.845, 2.131, 6.192], [5.746, 4.946, 5.956], [6.504, 3.519, 9.863], [8.581, 7.684, 16.714], [1.703, 10.051, 6.502], [0.932, 1.324, 10.636], [7.224, 9.72, 12.534], [8.744, 6.215, 12.234], [7.777, 5.101, 11.594], [5.318, 7.782, 7.83], [0.31, 5.913, 7.281], [3.46, 8.271, 6.155], [4.649, 6.057, 18.896], [8.858, 8.914, 8.98], [5.643, 9.071, 8.763], [3.037, 8.443, 10.902], [2.117, 8.838, 8.58], [7.311, 4.863, 5.491], [4.976, 3.59, 5.44], [1.847, 2.175, 7.784], [2.095, 8.552, 6.982], [9.685, 7.585, 9.584], [7.592, 9.485, 15.19], [7.672, 0.496, 10.199], [9.296, 1.217, 6.322], [10.137, 5.501, 12.819], [3.242, 3.86, 9.405], [4.357, 10.012, 9.081], [9.771, 6.56, 8.306], [8.905, 7.184, 10.938], [6.4, 3.652, 8.273], [5.002, 7.804, 6.23], [8.697, 2.614, 5.746], [0.712, 7.568, 10.148], [8.28, 0.032, 5.772], [10.227, 0.346, 10.216], [5.721, 8.125, 17.008], [2.531, 5.732, 10.985], [8.936, 0.036, 9.283], [7.284, 0.011, 13.952], [1.411, 7.318, 12.66], [6.719, 10.214, 6.177], [3.318, 1.574, 5.918], [5.481, 2.404, 7.702], [7.056, 2.567, 18.77], [4.672, 9.344, 17.231], [8.514, 4.124, 6.304], [2.275, 0.465, 10.327], [6.064, 8.851, 5.552], [6.433, 4.292, 11.293], [8.054, 7.032, 13.448], [1.253, 4.799, 8.013], [1.949, 7.249, 11.141], [6.22, 2.492, 22.736], [8.791, 9.682, 20.448], [7.685, 2.49, 24.129], [2.22, 4.242, 20.773], [1.864, 6.036, 19.015], [0.967, 5.992, 22.74], [0.967, 9.497, 22.736], [0.97, 2.496, 22.746], [8.943, 9.506, 22.539], [3.731, 7.746, 24.495], [4.836, 7.766, 20.845], [10.012, 4.324, 20.899], [5.017, 0.288, 16.648], [6.537, 4.238, 24.559], [3.694, 9.507, 22.54], [0.76, 4.332, 19.278], [5.506, 6.057, 14.749], [3.729, 4.244, 24.506], [5.107, 7.741, 23.03], [7.69, 5.989, 24.128], [7.507, 4.237, 20.629], [1.292, 7.745, 24.548], [8.945, 2.493, 22.547], [5.101, 0.743, 23.029], [4.039, 4.857, 15.034], [8.224, 5.426, 15.716], [7.566, 7.828, 20.352], [10.351, 0.745, 23.031], [9.894, 9.295, 18.778], [9.824, 5.981, 16.638], [6.02, 7.551, 19.082], [6.542, 7.74, 24.555], [3.355, 5.974, 20.413], [7.209, 7.046, 15.203], [7.69, 9.494, 24.125], [3.177, 2.416, 20.332], [9.97, 0.75, 20.948], [9.834, 6.065, 18.828], [2.439, 5.992, 24.125], [6.217, 9.492, 22.74], [2.438, 2.494, 24.134], [8.977, 4.244, 24.502], [2.361, 5.155, 13.894], [1.285, 0.742, 24.558], [2.222, 1.364, 16.468], [2.306, 0.622, 20.368], [2.336, 8.027, 20.323], [7.515, 0.792, 20.661], [8.976, 0.742, 24.504], [10.063, 7.737, 20.916], [4.851, 0.721, 20.91], [8.517, 5.944, 20.429], [6.534, 0.743, 24.554], [0.372, 4.294, 17.104], [3.727, 0.745, 24.502], [1.289, 4.246, 24.56], [10.354, 7.745, 23.027], [8.679, 2.526, 20.407], [8.714, 9.671, 17.044], [10.353, 4.242, 23.034], [7.126, 5.859, 18.728], [8.944, 5.995, 22.543], [8.981, 7.746, 24.496], [3.697, 5.99, 22.542], [2.438, 9.497, 24.124], [3.694, 2.497, 22.548], [5.102, 4.239, 23.034], [4.799, 3.94, 16.943], [6.218, 5.988, 22.743], [0.662, 7.723, 19.241], [4.715, 4.117, 20.591], [9.912, 2.686, 18.859], [2.675, 8.32, 14.624], [5.278, 0.654, 11.459], [7.38, 9.946, 18.505], [10.433, 1.216, 13.884], [4.916, 2.038, 12.876], [4.025, 2.058, 16.658], [0.286, 2.554, 14.951], [0.73, 1.562, 12.257], [4.462, 1.99, 18.708], [0.591, 10.275, 14.446], [6.077, 0.857, 19.255], [0.553, 2.222, 17.133], [5.98, 0.906, 14.171], [4.151, 2.812, 14.68], [3.064, 6.104, 16.356], [9.722, 0.792, 16.694], [1.998, 2.851, 18.684], [3.519, 9.599, 20.546], [3.129, 8.82, 17.193], [8.618, 1.016, 13.786], [0.594, 6.56, 15.072], [2.206, 7.613, 16.068], [3.506, 3.2, 11.94], [4.838, 9.53, 18.906], [0.673, 7.788, 17.146], [5.871, 4.24, 18.886]]}, "structure_after_r2SCAN": {"cell_angstrom": [10.5, 10.5, 30.0], "elements": "O O O O Si O Si O O O O O Si O O Si Si Si O Si Si O O O Si O Si O O Si O O O Si O O O O O Si Si O O Si O O O O O Si Si O O O O O O Si Si O Si O O O Si Si O O Si O O Si O Hf Hf O O O O O O O O O O O O Hf O O Hf Hf O O O Hf Hf O O Hf O Hf Hf O Hf Hf Hf Hf O O Hf O Hf O O O O O O O O O O Hf O O O O Hf Hf Hf Hf O O O O Hf O Hf O O Hf O O O O O Mo Sn Sn O O O O Sn Sn O O O O O Sn O O O Mo O O O Sn", "tags": "01001111001000010100011011110001001000001110110010001011111100011010110121211222221112211222122211121112112111222212111121112122211212222221211111111111111111111111111111", "positions_angstrom": [[7.958, 3.794, 7.8], [6.228, 8.879, 10.247], [5.118, 6.359, 5.5], [9.864, 5.05, 6.249], [2.934, 9.614, 9.75], [0.899, 2.822, 9.988], [3.524, 4.504, 10.874], [6.252, 3.33, 12.547], [9.252, 0.925, 7.951], [0.346, 1.408, 5.818], [4.996, 5.176, 11.084], [6.62, 9.999, 7.814], [1.799, 3.466, 8.762], [5.679, 4.941, 7.589], [5.818, 0.955, 5.641], [0.881, 6.061, 13.514], [1.825, 1.175, 6.496], [6.502, 10.279, 11.08], [1.164, 7.209, 6.707], [4.845, 2.131, 6.192], [5.746, 4.946, 5.956], [6.476, 3.522, 9.863], [8.299, 7.772, 16.63], [1.703, 10.051, 6.502], [0.902, 1.325, 10.629], [7.093, 9.75, 12.498], [8.646, 6.25, 12.192], [7.696, 5.118, 11.588], [5.318, 7.782, 7.83], [0.31, 5.913, 7.281], [3.46, 8.271, 6.155], [4.229, 6.136, 18.847], [8.858, 8.914, 8.98], [5.643, 9.071, 8.763], [3.013, 8.467, 10.913], [2.117, 8.838, 8.58], [7.311, 4.863, 5.491], [4.976, 3.59, 5.44], [1.847, 2.175, 7.784], [2.095, 8.552, 6.982], [9.666, 7.59, 9.566], [7.354, 9.554, 15.122], [7.657, 0.516, 10.178], [9.296, 1.217, 6.322], [10.018, 5.526, 12.789], [3.238, 3.876, 9.386], [4.357, 10.012, 9.081], [9.771, 6.56, 8.306], [8.859, 7.182, 10.894], [6.4, 3.652, 8.273], [5.002, 7.804, 6.23], [8.697, 2.614, 5.746], [0.68, 7.618, 10.14], [8.28, 0.032, 5.772], [10.213, 0.334, 10.208], [5.365, 8.261, 16.957], [2.483, 5.767, 10.957], [8.921, 0.036, 9.272], [7.085, 0.074, 13.882], [1.335, 7.335, 12.628], [6.719, 10.214, 6.177], [3.318, 1.574, 5.918], [5.481, 2.404, 7.702], [6.612, 2.663, 18.706], [4.324, 9.487, 17.158], [8.514, 4.124, 6.304], [2.257, 0.476, 10.335], [6.064, 8.851, 5.552], [6.368, 4.301, 11.278], [7.946, 7.114, 13.368], [1.253, 4.799, 8.013], [1.911, 7.282, 11.123], [5.686, 2.604, 22.639], [8.325, 9.802, 20.341], [7.151, 2.602, 24.032], [1.752, 4.323, 20.693], [1.431, 6.11, 18.927], [0.433, 6.104, 22.643], [0.433, 9.609, 22.639], [0.436, 2.607, 22.649], [8.409, 9.617, 22.442], [3.197, 7.858, 24.398], [4.349, 7.892, 20.748], [9.512, 4.434, 20.802], [4.726, 0.425, 16.599], [6.003, 4.35, 24.461], [3.16, 9.618, 22.443], [0.31, 4.416, 19.211], [5.295, 6.178, 14.679], [3.195, 4.356, 24.409], [4.573, 7.852, 22.933], [7.156, 6.101, 24.031], [7.012, 4.374, 20.502], [0.758, 7.857, 24.451], [8.411, 2.605, 22.45], [4.567, 0.854, 22.931], [3.861, 4.966, 15.023], [8.0, 5.516, 15.586], [7.1, 7.955, 20.246], [9.817, 0.857, 22.934], [9.497, 9.389, 18.716], [9.562, 6.091, 16.537], [5.56, 7.652, 18.996], [6.008, 7.852, 24.457], [2.887, 6.052, 20.323], [7.013, 7.146, 15.068], [7.156, 9.606, 24.028], [2.726, 2.488, 20.245], [9.482, 0.882, 20.833], [9.421, 6.158, 18.718], [1.905, 6.104, 24.028], [5.683, 9.604, 22.643], [1.904, 2.606, 24.037], [8.443, 4.356, 24.405], [2.178, 5.161, 13.89], [0.751, 0.854, 24.46], [1.918, 1.551, 16.357], [1.85, 0.689, 20.226], [1.876, 8.114, 20.243], [7.025, 0.895, 20.607], [8.442, 0.854, 24.406], [9.583, 7.817, 20.816], [4.36, 0.847, 20.821], [8.074, 6.079, 20.308], [6.0, 0.854, 24.457], [0.058, 4.393, 17.019], [3.193, 0.857, 24.405], [0.755, 4.358, 24.463], [9.82, 7.857, 22.93], [8.209, 2.634, 20.293], [8.384, 9.772, 16.987], [9.819, 4.354, 22.937], [6.708, 5.995, 18.62], [8.41, 6.107, 22.446], [8.447, 7.858, 24.399], [3.163, 6.102, 22.445], [1.904, 9.609, 24.027], [3.16, 2.609, 22.451], [4.568, 4.351, 22.936], [4.499, 4.062, 16.917], [5.684, 6.1, 22.646], [0.227, 7.812, 19.151], [4.248, 4.202, 20.524], [9.437, 2.828, 18.74], [2.435, 8.463, 14.568], [5.235, 0.742, 11.38], [7.036, 10.129, 18.42], [10.211, 1.282, 13.811], [4.789, 2.093, 12.82], [3.729, 2.181, 16.558], [-0.008, 2.635, 14.88], [0.638, 1.573, 12.244], [4.025, 2.085, 18.621], [0.314, 10.353, 14.454], [5.632, 0.962, 19.178], [0.21, 2.329, 17.052], [5.75, 0.917, 14.119], [4.009, 2.909, 14.634], [2.859, 6.273, 16.285], [9.436, 0.862, 16.646], [1.521, 2.899, 18.635], [3.066, 9.685, 20.438], [2.778, 8.998, 17.129], [8.397, 1.093, 13.696], [0.414, 6.651, 15.001], [1.926, 7.736, 15.99], [3.4, 3.256, 11.921], [4.465, 9.652, 18.843], [0.374, 7.908, 17.072], [5.483, 4.361, 18.868]]}, "run_times": ["melt and quench of 2 cells with the learned potential PET-MAD, 64 runs (170 atoms): 3,435 to 5,877 s each on 4 vCPUs (AMD EPYC, Intel Xeon).", "r²SCAN relaxation, 128 runs (170 atoms): 149 to 1,060 s each on 16 vCPUs (AMD EPYC, Intel Xeon).", "HSE06 single point, 3 runs (170 atoms): 478 to 799 s each on 16 vCPUs (AMD EPYC, Intel Xeon)."]}